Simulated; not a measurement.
{"formula": "CrPt2Cu", "space_group": "Pmmm", "property": "magnetic ground state among collinear orders", "method": {"name": "r²SCAN", "program": "dft", "known_error": "On metals of V to Ni other than oxides and halides in our tests, it told rightly whether a magnet has a net moment or is an antiferromagnet in 82 of 96, made strong magnets' net moments 14% too large on average, and gave moments to 13 of 22 that have no magnetic order. Its competing phases and elements may have used any of our builds. Put on one zero, their energies agreed within 0.13 meV per atom in nine of ten, but about one magnetic run in fifty ended in another state."}, "notes": ["The moments are spins alone, and a site's is that within a sphere whose radius is about 0.4 of its atom's shortest bond.", "The values with spin–orbit coupling rest on a further run, with no atom moved and the spins started along c. All the others leave it out.", "r²SCAN puts the magnetic metals Cr, Fe and Co too low in energy beside many of their compounds, so one that has been made can seem unstable, most of all where that element is among its competing phases.", "Plain r²SCAN's moments in the antiferromagnetic metals that we tested were about right where the measured ones are large, but 1 to 2 μB too high where those are about 2 μB or less. Plain r²SCAN also gives moments, small or large, to many metals that have no magnetic order."], "caution": "Some of these results are doubtful; see the notes after them.", "structure": {"cell": {"a": 2.769, "b": 3.639, "c": 5.514}, "sites": [["Cr", "1a", 0, 0, 0], ["Pt", "2t", 0.5, 0.5, 0.2521], ["Cu", "1c", 0, 0, 0.5]], "relaxed_in": "r²SCAN", "starting_structure": "a calculated one from the Alexandria database"}, "values": {"magnetic_order": "antiferromagnetic", "kind_of_order_is_decided_in_this_method": true, "net_moment_μB_per_formula_unit": 0.0, "site_moments_μB": {"Cr": [2.93, -2.93]}, "with_spin_orbit": {"sizes_of_spin_moments_μB": {"Cr": 2.93}}, "without_it_on_the_same_k_points": {"sizes_of_spin_moments_μB": {"Cr": 2.94}}, "list_of_orders": [{"order": "the ground state's order (spins opposed in all of the Cr–Cr pairs at 2.82 Å, half at 3.58 Å and all at 5.51 Å)", "energy_meV_per_magnetic_atom": -152}, {"order": "spins opposed in all of the Cr–Cr pairs at 2.82 Å, all at 3.58 Å and all at 5.51 Å", "energy_meV_per_magnetic_atom": -149}, {"order": "spins opposed in all of the Cr–Cr pairs at 2.82 Å, half at 3.58 Å and half at 5.51 Å", "energy_meV_per_magnetic_atom": -145}, {"order": "spins opposed in all of the Cr–Cr pairs at 2.82 Å, none at 3.58 Å and all at 5.51 Å", "energy_meV_per_magnetic_atom": -145}, {"order": "parallel spins", "energy_meV_per_magnetic_atom": 0}]}, "ground_state": {"method": "r²SCAN", "program": "dft", "energy_above_hull_meV_per_atom": 2}, "notes_on_the_results": {"notes": ["By their coarse meshes of k-points, the list's energies can be several meV off.", "Spins are opposed in all of the Cr–Cr pairs at 2.77 Å and in half at 3.64 Å.", "This is the lowest state found from 13 collinear starts. The list's distances and energies, per Cr, are from rougher runs with fewer k-points, on the structure relaxed from parallel spins. With the two compared states relaxed and with the full k-points, this state lies 166 meV per Cr below parallel spins. The list leaves out further states, from −141 up."]}}